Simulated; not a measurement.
{"formula": "Ni3MnSe4", "space_group": "P-43m", "property": "magnetic ground state among collinear orders", "method": {"name": "r²SCAN", "program": "dft", "known_error": "On metals of V to Ni other than oxides and halides in our tests, it told rightly whether a magnet has a net moment or is an antiferromagnet in 82 of 96, made strong magnets' net moments 14% too large on average, and gave moments to 13 of 22 that have no magnetic order. Its competing phases and elements may have used any of our builds. Put on one zero, their energies agreed within 0.13 meV per atom in nine of ten, but about one magnetic run in fifty ended in another state."}, "notes": ["The moments are spins alone, and a site's is that within a sphere whose radius is about 0.4 of its atom's shortest bond.", "Plain r²SCAN's moments in the antiferromagnetic metals that we tested were about right where the measured ones are large, but 1 to 2 μB too high where those are about 2 μB or less. Plain r²SCAN also gives moments, small or large, to many metals that have no magnetic order.", "Without a U, r²SCAN can turn an insulating sulfide or selenide with moments into a metal, as r²SCAN did GaV₄S₈ in our tests, though most such metals had no gap in HSE06 either."], "caution": "Some of these results are doubtful; see the notes after them.", "values": {"magnetic_order": "antiferromagnetic", "kind_of_order_is_decided_in_this_method": true, "net_moment_μB_per_formula_unit": 0.0, "site_moments_μB": {"Ni": [0.8, -0.8, 0.0], "Mn": [3.06, -3.06], "Se": [0.13, -0.13]}, "list_of_orders": [{"order": "the ground state's order (spins opposed in 1/3 of the Mn–Mn pairs at 5.42 Å)", "energy_meV_per_magnetic_atom": -5.1}, {"order": "parallel spins on Mn with Ni opposed (1.0 μB on Ni)", "energy_meV_per_magnetic_atom": 0}, {"order": "spins opposed in 2/3 of the Mn–Mn pairs at 5.42 Å (0.8 μB on only 1/3 of the Ni)", "energy_meV_per_magnetic_atom": 5.8}, {"order": "spins opposed in all of the Mn–Mn pairs at 5.42 Å (no moment on Ni)", "energy_meV_per_magnetic_atom": 26}]}, "structure": {"cell": {"a": 5.371}, "sites": [["Ni", "3c", 0, 0.5, 0.5], ["Mn", "1b", 0.5, 0.5, 0.5], ["Se", "4e", 0.2444, 0.2444, 0.2444]], "relaxed_in": "r²SCAN", "starting_structure": "a calculated one from the Open Quantum Materials Database"}, "ground_state": {"method": "r²SCAN", "program": "dft", "energy_above_hull_meV_per_atom": 106}, "notes_on_the_results": {"notes": ["By their coarse meshes of k-points, the list's energies can be several meV off.", "Spins are opposed in all of the Mn–Ni pairs at 2.69 Å and in none of the Ni–Ni pairs at 3.80 Å.", "This is the lowest state found from 17 collinear starts. The list's distances and energies, per magnetic atom, are from rougher runs with fewer k-points, on the structure relaxed from parallel spins. With the two compared states relaxed and with the full k-points, this state lies 15.1 meV per magnetic atom below the state whose large Mn spins are parallel. The list leaves out the state without moments, which lies at +211. The atoms that count as magnetic here are 2/3 of the Ni and all of the Mn.", "In its magnetic order, a distortion strains the crystal by up to 1.3%, which is averaged out in the structure that is given."]}}